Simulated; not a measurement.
{"material": "amorphous C₅₇B₃₅Si₈ at 2.946 g/cm³", "nominal_atomic_percent": {"B": 35.0, "C": 57.0, "Si": 8.0}, "how_its_cells_were_made": "Learned potentials (NEPs) cooled 6 melts of about 100 atoms (starting temperature 4200 to 4700 K) at 9.4 to 150 K/ps, at the stated density. Of several coolings of each, the amorphous one of lowest energy was annealed by the learned potential PET-MAD. The amorphous ones were 3 from NEP89 and 3 from the NEP fitted to PBEsol. VASP, in r²SCAN+rVV10 without spin, then relaxed each glass's atoms at 0 K. Springs hindered gas molecules from forming while it was hot. The density is an input. So fast a quench leaves far more dangling bonds than a real film has, and the composition may really crystallise or unmix.", "cell": "Number 5 of 6. One cell's values scatter about the glass's.", "atoms_in_the_cell": {"B": 34, "C": 56, "Si": 8}, "structure": {"method": "A learned potential's quench, last relaxed in r²SCAN+rVV10 by our DFT code.", "cubic_cell_side_angstrom": 8.933, "positions_angstrom": {"B": [[0.17, 8.71, 6.83], [3.18, 8.54, 3.44], [7.34, 3.36, 4.23], [5.48, 6.37, 0.7], [3.77, 7.2, 5.01], [3.63, 3.15, 1.57], [0.98, 0.74, 8.53], [1.48, 0.84, 3.52], [4.17, 6.91, 2.2], [1.59, 7.48, 4.84], [7.55, 0.71, 5.1], [8.23, 7.63, 8.38], [3.56, 2.05, 8.17], [2.42, 4.8, 0.01], [8.42, 7.89, 3.43], [0.88, 2.34, 1.43], [4.09, 5.44, 4.55], [2.63, 0.64, 6.02], [6.59, 5.25, 8.58], [8.42, 0.6, 2.39], [7.82, 3.03, 0.05], [5.36, 7.73, 3.22], [6.58, 8.67, 1.04], [1.69, 2.86, 8.65], [3.25, 3.04, 4.73], [0.29, 3.23, 3.68], [8.28, 2.42, 7.21], [6.38, 2.8, 7.84], [6.95, 6.96, 2.5], [3.86, 5.95, 0.79], [5.47, 4.28, 4.37], [5.15, 0.39, 4.74], [5.2, 4.52, 0.9], [5.82, 2.26, 6.34]], "C": [[4.77, 8.19, 5.77], [3.92, 8.84, 6.81], [6.49, 4.3, 3.23], [4.44, 0.8, 7.95], [7.59, 7.04, 5.68], [2.76, 6.89, 0.0], [1.55, 0.14, 7.27], [4.68, 2.65, 2.61], [4.65, 2.87, 4.13], [7.27, 1.57, 2.66], [7.55, 8.18, 4.66], [8.0, 4.68, 8.83], [1.51, 6.02, 0.1], [5.6, 1.88, 4.87], [2.49, 6.57, 5.82], [1.61, 6.56, 2.57], [0.76, 6.41, 1.32], [2.76, 4.54, 4.52], [5.89, 3.54, 2.05], [3.34, 4.6, 1.24], [4.51, 6.55, 3.67], [8.5, 4.0, 4.94], [0.07, 7.66, 0.88], [8.61, 7.22, 6.84], [6.81, 0.39, 7.51], [2.06, 5.21, 5.62], [1.23, 2.43, 5.53], [0.33, 2.19, 8.73], [2.23, 8.84, 4.65], [2.23, 4.01, 7.65], [6.82, 8.17, 8.45], [0.68, 6.91, 3.76], [8.01, 8.08, 1.89], [1.19, 8.82, 0.87], [6.03, 6.79, 8.21], [6.88, 2.51, 1.43], [7.33, 5.51, 2.93], [5.17, 5.15, 5.65], [5.79, 1.29, 7.62], [0.92, 2.01, 4.26], [2.75, 7.57, 2.28], [3.16, 3.0, 7.05], [6.26, 1.14, 1.65], [4.63, 0.21, 3.33], [0.28, 3.38, 6.14], [5.57, 4.05, 8.43], [5.68, 7.54, 1.72], [4.87, 1.18, 2.21], [2.55, 8.14, 0.93], [0.98, 0.87, 2.02], [7.95, 0.87, 6.68], [0.71, 3.67, 2.27], [2.61, 2.23, 5.89], [7.04, 1.86, 4.16], [2.87, 2.22, 0.61], [1.2, 4.52, 6.65]], "Si": [[8.54, 5.02, 1.61], [2.66, 7.65, 7.33], [4.81, 3.93, 6.88], [2.16, 4.78, 2.75], [3.78, 0.6, 0.78], [8.33, 5.76, 4.48], [0.26, 5.68, 7.74], [5.87, 6.75, 6.33]]}}, "density": {"method": "It's an input.", "g_per_cm3": 2.95}, "pressure": {"method": "The static pressure at that density, in r²SCAN+rVV10 by our DFT code.", "known_error": "It was within 1.5 GPa of VASP's in 19 films. It depends on the quench, and isn't a prediction of a deposited film's stress.", "caution": "Some of these results are doubtful; see the notes after them.", "gpa": 16.3, "notes_on_the_results": {"caution": ["At this density the quenched network is strongly compressed, so the values below aren't those of a film that is free of stress."]}}, "thermal_conductivity": {"method": "Calculated by the harmonic theory of Allen and Feldman, in r²SCAN+rVV10 without spin, by our plane-wave PAW DFT code. That relaxed the cell's atoms again at its volume, to 0.003 eV/Å, and found its force constants by perturbation theory, at 500 eV and the k-point (¼, ¼, ¼). They were interpolated to 4×4×4 wavevectors, with the long-ranged forces of the Born charges. A mode's diffusivity sums its couplings to the others by the heat flux, and we gave that sum's delta function a Gaussian's standard deviation of 2.5 meV, which is four spacings of the lower half of the modes. The modes have Bose–Einstein statistics, and the structure is frozen at every temperature. Anharmonicity, the long free paths of sound waves, any electrons' heat and a film's interfaces are left out.", "known_error": "It failed its check, and can read far too low. For 17 films of silicon nitride, silicon and carbon at room temperature, it gave a median 0.7 of the measured value, and 0.4 to 1.0 for eight in ten. It told them apart no better than one constant does. Hydrogenated silicon came out at a third of the measured value, and a bulk diamond-like carbon at under a tenth. Three carbon films read 0.8 to 1.5 at room temperature, and 0.4 to 0.9 at 100 K.", "cautions": ["Some of these results are doubtful; see the notes after them."], "at_300_k_w_per_m_k": 1.75, "along_x_y_and_z_at_300_k_w_per_m_k": [1.44, 1.98, 1.83], "by_temperature_w_per_m_k": {"100 K": 0.469, "150 K": 0.858, "200 K": 1.21, "250 K": 1.51, "300 K": 1.75, "400 K": 2.09, "500 K": 2.3, "600 K": 2.43}, "notes_on_the_results": {"cautions": ["In this cell, halving or doubling the Gaussian changes the value at 100 K by 28%."]}}, "dielectric_response": {"method": "Perturbation theory in r²SCAN+rVV10 by our DFT code, on a shifted 2×2×2 mesh, with the ions' part from the harmonic modes at Γ. One soft mode can dominate that part in a cell.", "known_error": "These weren't checked against measurements, and defect levels in a quenched cell's gap can inflate them. In 16 cells the electronic constant was a median 7% above that of a method in VASP, and the static one 11%. In this cell, the program warned that the k-points may be too few for this response.", "electronic_dielectric_constant": 14.4, "static_dielectric_constant": 22.1, "mean_born_charges_e": {"B": 1.5, "C": -1.31, "Si": 2.78}}, "run_times": ["r²SCAN+rVV10 relaxation, perturbation theory with a field and Allen–Feldman sums in our DFT code (98 atoms): 360 s on 16 vCPUs (AMD EPYC)."]}